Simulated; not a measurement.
{"formula": "LiLa2Pt4Si3", "space_group": "P-4m2", "property": "Bader charges", "method": {"name": "r²SCAN, with Bader's analysis of the density", "program": "our DFT code", "known_error": "In our tests on over 100 crystals, our DFT code's and VASP's mean charges of an element differed by 0.01 e in the median, and by about 0.3 e at most, in perchlorates, where our DFT code's match a calculation with all the electrons."}, "notes": ["Sites are numbered by element in the order of the structure's list, and are given only where an element's atoms differ by 0.05 e or more.", "A Bader charge is not an oxidation state: in a salt it's usually smaller, and in an alloy it also counts how the atoms share the space.", "Our own script averages the atoms' charges, and gives any maximum of the density on a bond between two like atoms of a non-metal or metalloid to those atoms.", "Electrons between the atoms, as in an electride, count as an atom's unless the density has a maximum there.", "The values leave out spin–orbit coupling."], "structure": {"cell": {"a": 4.276, "c": 9.966}, "sites": [["Li", "1a", 0, 0, 0], ["La", "2g", 0, 0.5, 0.2436], ["Pt", "1c", 0.5, 0.5, 0.5], ["Pt", "1d", 0, 0, 0.5], ["Pt", "2g", 0, 0.5, 0.8711], ["Si", "1b", 0.5, 0.5, 0], ["Si", "2g", 0, 0.5, 0.6288]], "relaxed_in": "r²SCAN", "starting_structure": "a calculated one from the Alexandria database"}, "values": {"mean_charges_e": {"Li": 0.84, "La": 1.64, "Pt": -1.51, "Si": 0.63}, "charges_of_unlike_sites_e": {"Pt1": -1.2, "Pt2": -1.26, "Pt3": -1.78, "Si1": 0.33, "Si2": 0.78}, "mean_basin_volumes_Å3": {"Li": 3.0, "La": 20.4, "Pt": 24.7, "Si": 13.2}}, "ground_state": {"method": "r²SCAN", "program": "our DFT code", "energy_above_hull_meV_per_atom": 0, "magnetic_order": "none"}, "run_times": {"this_property": ["Our DFT code, r²SCAN single point with Bader charges (10 atoms, 486 k-points): 80 s on 4 vCPUs (Intel Xeon)."]}}